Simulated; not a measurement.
{"formula": "In2HfO5", "space_group": "Pnma", "property": "band gap", "method": {"name": "HSE06, without phonons or spin–orbit coupling, but for the values that name the coupling", "program": "dft", "known_error": "In our tests on 31 oxides and halides of Zn, Cd, Ga, In, Ge, Sn or Sb, HSE06's gap was nearly always narrower than the measured one, by 0.55 eV on average."}, "notes": ["HSE06's band edges were sought on its k-mesh, at points where the ground state's bands lie at or near their edges, and where its own levels pointed to a narrower gap. So a place that symmetry doesn't fix is usually taken from those bands, and is only rough.", "The change that spin–orbit coupling makes to the gap is from HSE06 made self-consistent with it.", "Coordinates of k are in the reciprocal axes of the conventional cell."], "values": {"band_gap_eV": 3.12, "gap_type": "indirect", "valence_top_at": "near k = (0.5, 0.29, 0.5)", "conduction_bottom_at": "Γ", "least_direct_gap_eV": 3.17, "least_direct_gap_at": "Γ", "band_gap_with_spin_orbit_eV": 3.12, "least_direct_gap_with_spin_orbit_eV": 3.16}, "structure": {"cell": {"a": 7.367, "b": 3.629, "c": 15.323}, "sites": [["In", "4c", 0.0967, 0.25, 0.0859], ["In", "4c", 0.1698, 0.25, 0.7408], ["Hf", "4c", 0.1123, 0.25, 0.4231], ["O", "4c", 0.2643, 0.25, 0.3173], ["O", "4c", 0.3576, 0.25, 0.5012], ["O", "4c", 0.3711, 0.25, 0.15], ["O", "4c", 0.408, 0.25, 0.9668], ["O", "4c", 0.4316, 0.25, 0.6787]], "relaxed_in": "r²SCAN", "starting_structure": "a calculated one from the Alexandria database"}, "ground_state": {"method": "r²SCAN", "program": "dft", "energy_above_hull_meV_per_atom": 109, "band_gap_eV": 2.2, "band_gap_with_spin_orbit_eV": 2.2, "magnetic_order": "none"}, "run_times": {"this_property": ["HSE06 single point with band energies, 2 runs (32 atoms): 38 s (18 k-points, bands at 1 k-point) and 80 s (30 k-points, bands at 10 k-points) on 16 vCPUs (AMD EPYC).", "HSE06+SOC single point with band energies (32 atoms, 18 k-points, bands at 1 k-point): 5.1 min on 32 vCPUs (AMD EPYC).", "Together these used 3.3 vCPU-hours."]}}